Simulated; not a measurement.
{"formula": "LuY3O6", "space_group": "C2", "property": "point defect", "of": {"defect": "N on O's site", "site": ["O", "4c", 0.1417, 0.3798, 0.2587]}, "method": {"name": "r²SCAN supercell at one k-point, searched from several starting structures in PBEsol, relaxed in VASP, given its energies by single points in our DFT code, corrected for its size, and set against HSE06's band edges", "program": "VASP 6.6.1 for the supercells' structures, with our DFT code for their energies, our DFT code for the band edges and the permittivity, and pydefect 0.10.1 for the correction", "known_error": "Twenty-four acceptors' levels were 0.26 eV from measured ones on average, and mostly too deep; formation energies were 0.5 eV off for Schottky and Frenkel pairs, nearly all in halides, and a like calculation of neutral oxygen vacancies was 0.8 eV off. All those tests but the oxygen vacancies' had VASP's energies for the supercells, and not our DFT code's. The cells weren't relaxed again in our DFT code, which would usually change the energies only slightly. A capture's relaxation and emission peak are more sensitive to that."}, "notes": ["No charge more positive than +3 was calculated, though it may reach one, so a level may be missing, and the formation energy too high. Each charge's spin was chosen at a k-point that splits degenerate levels, and in PBEsol unless another came close there, so a higher one may be the true one. Only the nearest neighbours are listed, so longer bonds may be left out. HSE06 often makes so wide a gap too narrow, by a few tenths of an eV or, in the widest, by over 2 eV, so levels may lie further from one edge or both than is given, and one just inside the true gap may be missed. The edges' error also passes into the formation energies of charged states, and of those with a shallow or localised carrier.", "The remaining notes are on the crystal's structure and ground state.", "The gap in r²SCAN is typically 20 to 30% too narrow, by our tests."], "values": {"host_band_gap_eV": 5.59, "stable_charges": [3, 2, 0, -1], "further_charges_may_be_stable": true, "transition_levels": [{"charges": "+3/+2", "above_valence_band_eV": null, "below_conduction_band_eV": null}, {"charges": "+2/0", "above_valence_band_eV": 1.63, "below_conduction_band_eV": 3.97}, {"charges": "0/-1", "above_valence_band_eV": 2.41, "below_conduction_band_eV": 3.19}], "formation_energy_with_fermi_level_at_valence_band_top_eV": {"+3": null, "+2": null, "+1": null, "0": 2.3, "-1": 4.71}, "formation_energy_with_fermi_level_in_mid_gap_eV": 1.91, "growth_for_these_energies": {"favours_the_defect": "most", "chemical_potentials_from_elements_at_0_K_eV": {"N": -1.03, "O": -4.36}, "in_equilibrium_with": ["N₂ gas at 1000 K and 1 bar", "solid Lu₂O₃ from the Materials Project", "solid LuN from the Materials Project"]}, "unpaired_electrons": {"+3": null, "+2": null, "0": 1, "-1": 0}, "capture_of_a_carrier": {"charge_before": 0, "captures": "electron", "zero_phonon_line_eV": 3.19, "relaxation_energy_eV": null, "mean_phonon_energy_meV": null, "huang_rhys_factor": null, "classical_barrier_to_nonradiative_capture_eV": null, "emission_peak_if_radiative_eV": null, "emission_width_at_300_K_eV": null}}, "structure": {"cell": {"a": 14.913, "b": 10.548, "c": 10.543, "beta": 134.99}, "sites": [["Lu", "2a", 0, 0, 0], ["Lu", "2a", 0, 0.498, 0], ["Lu", "4c", 0.249, 0.2819, 0.2166], ["Y", "2b", 0, 0.0636, 0.5], ["Y", "2b", 0, 0.5656, 0.5], ["Y", "4c", 0.0009, 0.2808, 0.2478], ["Y", "4c", 0.0005, 0.7827, 0.7504], ["Y", "4c", 0.2174, 0.5319, 0.4671], ["Y", "4c", 0.2187, 0.0319, 0.969], ["Y", "4c", 0.249, 0.7819, 0.2809], ["O", "4c", 0.0959, 0.6501, 0.2038], ["O", "4c", 0.0981, 0.4119, 0.4879], ["O", "4c", 0.0995, 0.1517, 0.995], ["O", "4c", 0.1017, 0.9104, 0.7087], ["O", "4c", 0.128, 0.9249, 0.2778], ["O", "4c", 0.1285, 0.423, 0.9793], ["O", "4c", 0.1301, 0.1409, 0.4787], ["O", "4c", 0.1305, 0.6427, 0.7814], ["O", "4c", 0.1395, 0.8818, 0.0202], ["O", "4c", 0.1409, 0.1842, 0.7626], ["O", "4c", 0.1417, 0.3798, 0.2587], ["O", "4c", 0.1432, 0.6863, 0.5239]], "relaxed_in": "r²SCAN", "starting_structure": "a guess, made by putting other elements into another crystal's structure, and relaxing or resizing it with learned potentials"}, "ground_state": {"method": "r²SCAN", "program": "our DFT code", "energy_above_hull_meV_per_atom": 2, "magnetic_order": "none"}, "notes_on_the_results": {"notes": ["Charges from +3 to −1 were calculated, in a supercell of 80 atoms whose images lie 10.5 Å apart. There, at one mean-value k-point, away from Γ, VASP relaxed 20 defect structures with PBEsol, and then, with r²SCAN, the best at each charge that the defect held. A relaxation stops, often at its first step in the second functional, once it is predicted to gain under 4 meV more in the first or 8 meV in the second, and that gain is counted. One that runs out of steps may have up to 50 meV left. The size correction (after Kumagai and Oba) uses a static permittivity of 12.7 to 12.9 by axis. Of three sites it is on the one that is lowest at a charge of −1, by 0.04 and 0.04 eV in PBEsol. Its other charges were started only there, and on another site its levels may differ. Of the twelve sites that O has, only three were calculated.", "Aligned by the mean electrostatic potential, HSE06's valence-band top lies 0.84 eV below r²SCAN's, and its conduction-band bottom 0.24 eV above r²SCAN's, whose gap is 4.51 eV with the supercell's settings. Unless it is said below, a deep level stays put while those edges move, so its depth changes by that edge's shift.", "The formation energies and levels are from single points in our DFT code with r²SCAN, at the same k-point, on the structures that VASP relaxed: the perfect cell's and the defect's at charges of +3, +2, +1, 0 and −1. The elements' energies are our DFT code's too, as the chemical potentials are. The structures, the spins, the orbitals that decide which states count and the relaxation that follows a capture are VASP's. So are r²SCAN's own gap and band edges above, and the energy by which the perfect crystal traps a carrier, which therefore compares only roughly with the energies here.", "The level (+2/0) takes more than one electron at once, but a charge between may be stable, so a negative U isn't shown.", "At a charge of −1, it has 2 Lu at 2.16 to 2.25 Å and 2 Y at 2.22 Å, where O had 2 Lu at 2.20 to 2.30 Å and 2 Y at 2.27 Å. At a charge of 0, with one unpaired electron and 69% of the atoms' spin on one N, it has 2 Lu at 2.23 to 2.38 Å and 2 Y at 2.34 Å, where O had 2 Lu at 2.20 to 2.30 Å and 2 Y at 2.27 Å. At a charge of +2, with one unpaired electron and 85% of the atoms' spin on one N and one O, it has 1 O at 1.39 Å and 1 Lu at 2.25 Å, where O had 2 Lu at 2.20 to 2.30 Å and 2 Y at 2.27 Å (of which 1 Lu is now 3.44 Å away and 2 Y are now 2.53 to 2.59 Å away), and lies 1.0 Å off the site, and one O atom has moved 0.8 Å towards the defect's site. At a charge of +3, with two unpaired electrons and 85% of the atoms' spin on one N and one O, it has 1 O at 1.28 Å and 1 Lu at 2.37 Å, where O had 2 Lu at 2.20 to 2.30 Å and 2 Y at 2.27 Å (of which 1 Lu is now 3.57 Å away and 2 Y are now 2.64 to 2.72 Å away), and lies 1.1 Å off the site, and one O atom has moved 0.8 Å towards the defect's site.", "These energies put the crystal 2 meV per atom above its competing phases of other formulas, which is within the functional's error, so it is taken as level with them, which narrows the chemical potentials' range or fixes them.", "At a charge of 0 the defect can capture an electron from the conduction-band bottom, which frees 3.19 eV. The energy that the atoms then give to phonons is too sensitive to the small forces that were left on the initial structure, so it isn't given, and nor is what follows from it. Any error in HSE06's gap passes into these energies. The electron is taken from its band's edge, though by this method it first traps itself in this crystal, by perhaps 0.42 eV, which would lower the zero-phonon line by as much.", "N₂ and O₂ are taken as no richer than at 1000 K and 1 bar, and all else is at 0 K. With the Fermi level near enough to the valence-band top, or less than 0.88 eV below the conduction-band bottom, its energy is below zero, so it would form until it had pushed the Fermi level back.", "With two or more holes, this defect may have a lower structure than the search found, since the atoms around it can then bond or move in more ways than were tried. So the values that this is likeliest to change aren't given, and the others are for the structures that were found."]}, "run_times": {"this_property": ["Our DFT code, r²SCAN single point (40 atoms, 24 k-points): 16 s on 16 vCPUs (AMD EPYC).", "Our DFT code, HSE06 single point with band energies (40 atoms, 2×2×2 k-mesh, bands at 2 k-points): 5.1 min on 16 vCPUs (AMD EPYC).", "Our DFT code, r²SCAN single point with band energies (40 atoms, 32 k-points, bands at 4 k-points): 25 s on 16 vCPUs (AMD EPYC).", "Our DFT code, r²SCAN DFPT Γ-point phonons, permittivity and Born charges with their ground state (40 atoms, 24 k-points, further k-points of its own for the field's response): 5.0 min on 16 vCPUs (AMD EPYC).", "pydefect, finite-size charge corrections, 24 runs: 2 to 3 s each on 4 vCPUs, summing to 50 s.", "Our DFT code, r²SCAN single point, 6 runs (80 atoms, 1 k-point): from 28 s to 86 s (spin-polarised) on 4 vCPUs (Intel Xeon), summing to 5.7 min.", "Its runs, timed or not, include those on the perfect crystal, and any on an element, but not those behind its hull of competing phases."]}}